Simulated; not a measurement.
{"series": "Displacing an atom A, bonded to 4 X, in crystals AX of the zinc blende structure, with the kick's direction fixed (about 3° off [−1 −1 −1], 68° from pointing at a bonded neighbour)", "what_changes": "the crystal", "about": "These values are gathered from the members' own records, and the series may have further members that aren't given here. A pair of members is compared in the methods that have both. The methods disagree on it if two put it in opposite orders, each by more than any stated margin, and it's otherwise too close to tell if one is within that margin. Signs are counted likewise. A percentage is null where the mean size is within the margin. Agreement between methods doesn't show that they're right.", "quantities": [{"quantity": "the threshold displacement energy for any lasting damage, in eV", "methods_and_checks": ["Molecular dynamics in r²SCAN, in VASP, from rest, in cells of about 140 to 200 atoms. The damage may be among any of the crystal's elements, and not only the struck one. In tetrahedral semiconductors this method passed its check against measurements. It sets r²SCAN's least threshold for a vacancy and an interstitial, over 10 to 16 directions, against one study's least threshold for each atom, as measured by irradiation with electrons: Si in Si, 10.4 against 12.9 eV (−19%, Loferski and Rappaport, Phys. Rev. 111, 432 (1958)); Ge in Ge, 9.52 against 14.5 eV (−34%, Loferski and Rappaport, Phys. Rev. 111, 432 (1958)); C in diamond, 31.1 against 35 eV (−11%, Phys. Rev. B 14, 3690 (1976)); C in SiC (3C), 18 against 21 eV (−14%, Limoge, C. R. Physique 9, 370 (2008)); As in GaAs, 10.4 against 10 eV (+4%, Barry et al., IEEE Trans. Nucl. Sci. 37, 1726 (1990)); P in InP, 10.4 against 8 eV (+30%, Massarani and Bourgoin, Phys. Rev. B 34, 2470 (1986)); Ga in GaN, 23.7 against 19 eV (+25%, IEEE Trans. Nucl. Sci. (2002)). The median error is 19%, against a pass mark of 25%. Of the 13 pairs whose measured values differ by a factor of 1.5 or more, 11 are in the right order, against a mark of 80%, and the error in their log ratios is 32% of those ratios' size, against a mark of 50%. Our rule for an empty site was changed after InP's first results had been seen. That is 7 of the 14 atoms that were planned, and the rest were left out for their cost and their little use in chips. Indium in InP wasn't among them, as its two measurements disagree (3 to 4 eV, and 6.7), but our 10.4 eV is at least 55% over both, and with 6.7 the pairs' order would just miss its mark. Our damage may be among any element and has to last only a picosecond or less, whereas a measurement is put down to one element, and sees only defects that last far longer."], "members": [{"member": "Al in AlAs", "r²SCAN": 8.69}, {"member": "Al in AlSb", "note": "At 24.8 eV the interstitial went so far that it ends nearer a periodic image of its vacancy than the vacancy itself.", "r²SCAN": 23.7}, {"member": "B in BN", "r²SCAN": 59.0, "RPBE": 53.8}, {"member": "Ga in GaP", "r²SCAN": 9.52}, {"member": "Ga in GaSb", "r²SCAN": 6.04}, {"member": "In in InP", "note": "At 9.95 eV the total energy drifted by +0.5 eV, or 5% of the kick. At 10.9 eV the total energy drifted by -0.4 eV, or 4% of the kick.", "r²SCAN": 10.4}, {"member": "Si in SiGe", "note": "This ordered crystal stands in for the alloy in chips, which is random.", "r²SCAN": 9.52}]}, {"quantity": "the threshold displacement energy for a vacancy and an interstitial, in eV", "methods_and_checks": ["Molecular dynamics in r²SCAN, in VASP, from rest, in cells of about 140 to 200 atoms. The damage may be among any of the crystal's elements, and not only the struck one. In tetrahedral semiconductors this method passed its check against measurements. It sets r²SCAN's least threshold for a vacancy and an interstitial, over 10 to 16 directions, against one study's least threshold for each atom, as measured by irradiation with electrons: Si in Si, 10.4 against 12.9 eV (−19%, Loferski and Rappaport, Phys. Rev. 111, 432 (1958)); Ge in Ge, 9.52 against 14.5 eV (−34%, Loferski and Rappaport, Phys. Rev. 111, 432 (1958)); C in diamond, 31.1 against 35 eV (−11%, Phys. Rev. B 14, 3690 (1976)); C in SiC (3C), 18 against 21 eV (−14%, Limoge, C. R. Physique 9, 370 (2008)); As in GaAs, 10.4 against 10 eV (+4%, Barry et al., IEEE Trans. Nucl. Sci. 37, 1726 (1990)); P in InP, 10.4 against 8 eV (+30%, Massarani and Bourgoin, Phys. Rev. B 34, 2470 (1986)); Ga in GaN, 23.7 against 19 eV (+25%, IEEE Trans. Nucl. Sci. (2002)). The median error is 19%, against a pass mark of 25%. Of the 13 pairs whose measured values differ by a factor of 1.5 or more, 11 are in the right order, against a mark of 80%, and the error in their log ratios is 32% of those ratios' size, against a mark of 50%. Our rule for an empty site was changed after InP's first results had been seen. That is 7 of the 14 atoms that were planned, and the rest were left out for their cost and their little use in chips. Indium in InP wasn't among them, as its two measurements disagree (3 to 4 eV, and 6.7), but our 10.4 eV is at least 55% over both, and with 6.7 the pairs' order would just miss its mark. Our damage may be among any element and has to last only a picosecond or less, whereas a measurement is put down to one element, and sees only defects that last far longer."], "members": [{"member": "Al in AlAs", "r²SCAN": 8.69}, {"member": "Al in AlSb", "note": "At 24.8 eV the interstitial went so far that it ends nearer a periodic image of its vacancy than the vacancy itself.", "r²SCAN": 23.7}, {"member": "B in BN", "r²SCAN": 59.0}, {"member": "Ga in GaP", "r²SCAN": 9.52}, {"member": "Ga in GaSb", "r²SCAN": 6.04}, {"member": "In in InP", "note": "At 9.95 eV the total energy drifted by +0.5 eV, or 5% of the kick. At 10.9 eV the total energy drifted by -0.4 eV, or 4% of the kick.", "r²SCAN": 10.4}, {"member": "Si in SiGe", "note": "This ordered crystal stands in for the alloy in chips, which is random.", "r²SCAN": 9.52}]}, {"quantity": "the energy stored in the relaxed damage that the weakest damaging kick leaves, in eV", "methods_and_checks": ["Single points in VASP, without spin, on the damage that r²SCAN's molecular dynamics left, relaxed in r²SCAN. The members' damage may be of different kinds. These energies haven't been checked against measurements."], "members": [{"member": "Al in AlAs", "r²SCAN": 5.43, "PBEsol": 4.61, "RPBE": 4.7, "HSE06": 5.48}, {"member": "Al in AlSb", "note": "At 24.8 eV the interstitial went so far that it ends nearer a periodic image of its vacancy than the vacancy itself.", "r²SCAN": 4.77, "PBEsol": 3.8, "RPBE": 3.85, "HSE06": 5.26}, {"member": "B in BN", "r²SCAN": 14.18, "PBEsol": 14.06, "RPBE": 14.1, "HSE06": 14.43}, {"member": "Ga in GaP", "r²SCAN": 6.43, "PBEsol": 5.56, "RPBE": 5.65, "HSE06": 6.54}, {"member": "Ga in GaSb", "r²SCAN": 4.08, "PBEsol": 3.18, "RPBE": 3.14, "HSE06": 4.66}, {"member": "In in InP", "note": "At 9.95 eV the total energy drifted by +0.5 eV, or 5% of the kick. At 10.9 eV the total energy drifted by -0.4 eV, or 4% of the kick.", "r²SCAN": 5.48, "PBEsol": 4.84, "RPBE": 4.85, "HSE06": 5.64}, {"member": "Si in SiGe", "note": "This ordered crystal stands in for the alloy in chips, which is random.", "r²SCAN": 7.02, "PBEsol": 5.49, "RPBE": 5.64, "HSE06": 7.22}], "agreement": {"margin": 0.2, "all methods": {"on_each_member's_sign": {"agree": 7, "disagree": 0}, "on_each_pair's_order": {"agree": 19, "disagree": 0, "too_close_to_tell": 2}}, "PBEsol against r²SCAN": {"on_each_member's_sign": {"agree": 7, "disagree": 0}, "on_each_pair's_order": {"agree": 19, "disagree": 0, "too_close_to_tell": 2}, "mean_difference": -0.836, "mean_absolute_difference_as_percent_of_the_mean_size": 12.3, "mean_absolute_difference_in_changes_between_members_as_percent_of_their_mean_size": 13.9}, "RPBE against r²SCAN": {"on_each_member's_sign": {"agree": 7, "disagree": 0}, "on_each_pair's_order": {"agree": 19, "disagree": 0, "too_close_to_tell": 2}, "mean_difference": -0.78, "mean_absolute_difference_as_percent_of_the_mean_size": 11.5, "mean_absolute_difference_in_changes_between_members_as_percent_of_their_mean_size": 13.2}, "HSE06 against r²SCAN": {"on_each_member's_sign": {"agree": 7, "disagree": 0}, "on_each_pair's_order": {"agree": 20, "disagree": 0, "too_close_to_tell": 1}, "mean_difference": 0.263, "mean_absolute_difference_as_percent_of_the_mean_size": 3.9, "mean_absolute_difference_in_changes_between_members_as_percent_of_their_mean_size": 6.8}}}]}